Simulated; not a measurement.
{"formula": "GeO2", "space_group": "Pbcn", "property": "point defect", "of": {"defect": "F on O's site"}, "method": {"name": "r²SCAN supercell at one k-point, searched from several starting structures in PBEsol, relaxed in VASP, given its energies by single points in our DFT code, corrected for its size, and set against HSE06's band edges", "program": "VASP 6.6.1 for the supercells' structures, with our DFT code for their energies, our DFT code for the band edges and the permittivity, and pydefect 0.10.1 for the correction", "known_error": "Twenty donors' levels were 0.15 eV from measured ones on average, but the seven deeper than 0.1 eV were 0.4 off and the worst 1.4; formation energies were 0.5 eV off for Schottky and Frenkel pairs, nearly all in halides, and a like calculation of neutral oxygen vacancies was 0.8 eV off. All those tests but the oxygen vacancies' had VASP's energies for the supercells, and not our DFT code's. The cells weren't relaxed again in our DFT code, which would usually change the energies only slightly."}, "notes": ["Charges from +1 to −1 were calculated, in a supercell of 96 atoms whose images lie 10.1 Å apart. There, at one mean-value k-point, away from Γ, VASP relaxed eight defect structures with PBEsol, and then, with r²SCAN, the best at each charge that the defect held. A relaxation stops, often at its first step in the second functional, once it is predicted to gain under 4 meV more in the first or 8 meV in the second, and that gain is counted. One that runs out of steps may have up to 50 meV left. The size correction (after Kumagai and Oba) uses a static permittivity of 12.0 to 13.7 by axis.", "The remaining notes are on the crystal's structure and ground state.", "The gap in r²SCAN is typically 20 to 30% too narrow, by our tests."], "caution": "Some of these results are doubtful; see the notes after them.", "values": {"host_band_gap_eV": 3.98, "stable_charges": [1, 0], "further_charges_may_be_stable": true, "transition_levels": [{"charges": "+1/0", "above_valence_band_eV": 3.96, "below_conduction_band_eV": 0.02, "kind": "shallow donor"}], "formation_energy_with_fermi_level_at_valence_band_top_eV": {"+1": -2.58, "0": 1.38}, "formation_energy_with_fermi_level_in_mid_gap_eV": -0.59, "growth_for_these_energies": {"favours_the_defect": "most", "chemical_potentials_from_elements_at_0_K_eV": {"F": -3.28, "O": -2.67}, "in_equilibrium_with": ["elemental Ge", "solid Ge₅F₁₂ from the Materials Project"]}}, "structure": {"cell": {"a": 4.31, "b": 5.326, "c": 4.771}, "sites": [["Ge", "4c", 0, 0.1578, 0.25], ["O", "8d", 0.2319, 0.1133, 0.5794]], "relaxed_in": "r²SCAN", "starting_structure": "a calculated one from the Materials Project"}, "ground_state": {"method": "r²SCAN", "program": "our DFT code", "energy_above_hull_meV_per_atom": 36, "magnetic_order": "none"}, "notes_on_the_results": {"notes": ["Aligned by the mean electrostatic potential, HSE06's valence-band top lies 0.88 eV below r²SCAN's, and its conduction-band bottom 0.31 eV above r²SCAN's, whose gap is 2.79 eV with the supercell's settings. Unless it is said below, a deep level stays put while those edges move, so its depth changes by that edge's shift.", "The formation energies and levels are from single points in our DFT code with r²SCAN, at the same k-point, on the structures that VASP relaxed: the perfect cell's and the defect's at a charge of +1. The elements' energies are our DFT code's too, as the chemical potentials are. The structures, the spins, the orbitals that decide which states count and the band masses are VASP's. So are r²SCAN's own gap and band edges above.", "The level (+1/0) is shallow: no deeper state of its electron was found by a search that began in PBEsol, and a hydrogen-like model with a calculated band mass of 0.25 free-electron masses binds it by roughly 0.02 eV.", "At a charge of +1, it has 3 Ge at 1.98 to 2.12 Å, where O had 3 Ge at 1.87 to 1.94 Å.", "At a charge of −1 the extra electrons spread widely from each of the search's usual starting structures that settled in PBEsol, whose conduction band lies too low. So four distorted starting structures were relaxed again at a k-point where that band lies 1.21 eV higher. None gave a settled structure with those electrons localised in the gap. A DX centre isn't ruled out.", "F₂ and O₂ are taken as no richer than at 1000 K and 1 bar, and all else is at 0 K. With the Fermi level less than 2.58 eV above the valence-band top its energy is below zero, so it would form until it had pushed the Fermi level back.", "Only the nearest neighbours are listed, so longer bonds may be left out. HSE06 often makes so wide a gap too narrow, by a few tenths of an eV or, in the widest, by over 2 eV, so levels may lie further from one edge or both than is given, and one just inside the true gap may be missed. The edges' error also passes into the formation energies of charged states, and of those with a shallow or localised carrier.", "The remaining notes are on the crystal's structure and ground state.", "The crystal lies 36 meV per atom above another structure of this formula, one from the Materials Project in space group P4_2/mnm."]}, "run_times": {"this_property": ["Our DFT code, r²SCAN single point, 3 runs: from 5 s (12 atoms, 96 k-points) to 39 s (96 atoms, 1 k-point, charged cell) on 4 vCPUs, summing to 77 s.", "Our DFT code, HSE06 single point (12 atoms, 108 k-points): 21 s on 16 vCPUs (AMD EPYC).", "Our DFT code, r²SCAN single point with band energies (12 atoms, 216 k-points, bands at 4 k-points): 8 s on 4 vCPUs (AMD EPYC).", "Our DFT code, r²SCAN DFPT Γ-point phonons, permittivity and Born charges with their ground state (12 atoms, 150 k-points, further k-points of its own for the field's response): 25 s on 16 vCPUs (AMD EPYC).", "pydefect, finite-size charge corrections, 11 runs: 2 to 4 s each on 4 vCPUs (AMD EPYC), summing to 30 s.", "Its runs, timed or not, include those on the perfect crystal, and any on an element, but not those behind its hull of competing phases."]}}